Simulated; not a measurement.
{"formula": "CuInCl4", "space_group": "I-4", "property": "Bader charges", "method": {"name": "r²SCAN+rVV10, with Bader's analysis of the density", "program": "our DFT code", "known_error": "In our tests on over 100 crystals, our DFT code's and VASP's mean charges of an element differed by 0.01 e in the median, and by about 0.3 e at most, in perchlorates, where our DFT code's match a calculation with all the electrons."}, "notes": ["A Bader charge is not an oxidation state: in a salt it's usually smaller, and in an alloy it also counts how the atoms share the space.", "Our own script averages the atoms' charges, and gives any maximum of the density on a bond between two like atoms of a non-metal or metalloid to those atoms.", "The remaining notes are on the crystal's structure and ground state.", "r²SCAN binds monovalent Cu in halides too weakly against divalent Cu and the metal, by 0.3 to 0.5 eV for each Cu atom in our tests against measurement. So it makes the real CuCl, CuBr and CuI unstable, and halides with less Cu too stable.", "r²SCAN+rVV10 puts Cu's and Ag's filled d levels too high, so such a compound's gap is typically 1 to 2 eV too narrow, and can close."], "values": {"mean_charges_e": {"Cu": 0.66, "In": 1.66, "Cl": -0.58}, "mean_basin_volumes_Å3": {"Cu": 14.6, "In": 17.2, "Cl": 29.7}}, "structure": {"cell": {"a": 5.277, "c": 10.815}, "sites": [["Cu", "2a", 0, 0, 0], ["In", "2c", 0, 0.5, 0.25], ["Cl", "8g", 0.2636, 0.2427, 0.1214]], "relaxed_in": "r²SCAN+rVV10", "starting_structure": "a calculated one, made by putting other elements into a structure from the Materials Project or the Crystallography Open Database and relaxing it with the learned potential PET-OMat"}, "ground_state": {"method": "r²SCAN+rVV10", "program": "our DFT code", "energy_above_hull_meV_per_atom": 75, "magnetic_order": "none"}, "run_times": {"this_property": ["Our DFT code, r²SCAN+rVV10 single point with Bader charges (6 atoms, 245 k-points): 25 s on 4 vCPUs (Intel Xeon)."]}}